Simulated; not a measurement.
{"step": "SiH3Cl* → SiH2Cl* + H*", "covered_by": "Si*, 18 in the cell, or 16.1 a nm²", "face": "CoSi₂(111)", "about": "Part of a network of reactions for the thermal atomic layer deposition of CoSi2 on itself. The slab was cut from the crystal at rev-vdW-DF2's lattice (a = 5.349 Å), and is 10.7 Å thick, with its lowest 50% of atoms held and Si outermost. In rev-vdW-DF2 it had the lowest surface energy of 18 endings of 9 low-index faces that aren't polar, each in its smallest cell, at chemical potentials midway between those of the film's equilibria with its two neighbouring solids. In rev-vdW-DF2's tests of this slab with Cl, CO and an adatom, a finer k-mesh than the energies' moved an energy of adsorption by up to 0.02 eV (1.6%), a wider cell (where the site was the same) by 0.01 eV (1.2%), and more held layers by 0.09 eV (7.5%), where the percentages are of those energies' mean size.", "method": "Plane-wave PAW DFT in our DFT code. rev-vdW-DF2 made the structures and vibrations, from starts that learned potentials proposed, and r²SCAN+rVV10, optB88-vdW and RPBE are single points on those structures. optB88-vdW is close kin to rev-vdW-DF2, so their agreement shows little. RPBE has no dispersion, so it binds large fragments too weakly, to the slab and to each other. A star marks what is adsorbed. Energies are electronic, with no zero-point energy unless they say so. PET-MAD ran with D3 dispersion. The slab is Co36Si72, with its lowest 54 atoms held, in a cell of 1.12 nm² by 30 Å, with a dipole correction. Its k-mesh is 2×2 shifted for structures and 3×3 shifted for energies, which are extrapolated from a Gaussian smearing of 0.2 eV. Each energy had a search for lower electronic states. rev-vdW-DF2's also tested for a magnet, and the other methods have spin only where it found one. In a bond or a structure the slab's atoms are marked (s) and the layer's (l), and z is from the slab's highest atom under the layer alone. Atoms count as bonded within 1.22 times the sum of their covalent radii plus 0.1 Å, and hollows of different stacking aren't told apart. Wavenumbers are with the slab held still, so by the reduced mass the stretch of a bond to one of its atoms is too low, by up to about half where that atom is much the lighter. The layer is held still too, so the stretch of a heavy atom's bond to one of its light atoms can be several times too low. The layer serves as the surface. Its atoms stay near their places in the lowest arrangement found in which all touch the slab, and none of the slab's moves by over about 1.8 Å. Each energy is taken against that layer alone. Whatever the equation names is added to the whole layer. Whether such a layer would form, or last at a process's temperature, isn't tested here. Each reactant and product is at its lowest found, in a cell of its own with the whole layer. But SiH3Cl* was sought by landing the free molecule, so a lower form may lie behind a barrier. A path may pass through such a form, and the values still count from the given one.", "the_layer_alone_in_rev-vdW-DF2": {"copies_by_their_bonds": {"Si to 1 Si": 9, "Si to 1 Co and 3 Si": 9}, "contacts_of_bonding_length_between_copies": {"Si–Si": 27}}, "search": "The learned potential PET-MAD began 18 scans and 40 guesses with the bonds half made, and refined the lowest. DFT tried 3 of its lowest paths, and a lower one may exist. Moves between sites are taken to be faster than the step.", "known_errors": ["Against 15 barriers of small molecules on Ru, Rh, Ir and NiAl, derived from measurements (three are those of functionals that match molecular beams, one of them RPBE), the mean absolute error was 0.41 eV (46% of the mean size) in rev-vdW-DF2, 0.50 (55%) in r²SCAN+rVV10, 0.35 (39%) in optB88-vdW and 0.16 (18%) in RPBE. On average rev-vdW-DF2 put the 7 from the gas 0.56 eV (77%) too low, the 5 splittings on the surface 0.29 eV (31%) too low and the 3 recombinations 0.28 eV (22%) too high. In rev-vdW-DF2, 29 differences between them of over 0.2 eV (0.87 on average) were 58% off, and 86% had the right sign. So rev-vdW-DF2 missed our pass mark (0.2 eV and 25%, with differences under 50% off and 85% right in sign). RPBE met it. Trends between faces are barely tested. No measured case had a halogen, a precursor or a large ligand, or was on Mo or a silicide.", "That check is of clean faces. Among spectators only two values were checked, water's binding among O on Ru and CO's barrier to burning among O on Rh (with 0.44 of a layer, against the measured 0.5), and the mean absolute error was 0.18 eV (20% of the mean size) in rev-vdW-DF2, 0.33 (37%) in r²SCAN+rVV10, 0.18 (21%) in optB88-vdW and 0.27 (30%) in RPBE. These are too few for a pass.", "A lower arrangement may exist. A fragment that is no step's reactant has seldom had such a start.", "Of 161 random states and tops on covered faces, a search twice as long from another seed found one lower by over 0.1 eV for 29 (18%), by 1.12 eV at most, and only a higher one for 25. It found one for 1 of the 2 that had none.", "In 14 random cases with no spin in the narrower cells, VASP's r²SCAN+rVV10 gave the saddles' heights over their two ends within 0.008 eV of this program's on average (1.0% of their mean size), and 0.04 eV at worst."], "outcome": "The top is a saddle that was converged on DFT's forces, with a negative curvature along its mode. DFT relaxations from its two sides gave the structures before and after it. Those could stop at 0.05 eV/Å, so either may be a shelf and no true minimum.", "top_above_the_reactants_eV": {"covered": {"rev-vdW-DF2": 0.58, "r²SCAN+rVV10": 0.52, "optB88-vdW": 0.66, "RPBE": 0.7, "range": "0.18 eV, 29% of their mean size (0.14 eV without RPBE)"}, "clean": {"rev-vdW-DF2": 0.33, "r²SCAN+rVV10": 0.24, "optB88-vdW": 0.39, "RPBE": 0.4}}, "top_above_the_free_molecule_eV": {"covered": {"rev-vdW-DF2": 0.31, "r²SCAN+rVV10": 0.25, "optB88-vdW": 0.32, "RPBE": 0.85, "range": "0.60 eV, 139% of their mean size (0.07 eV without RPBE)", "signs": "agree"}, "clean": {"rev-vdW-DF2": 0.04, "r²SCAN+rVV10": -0.06, "optB88-vdW": 0.02, "RPBE": 0.54}}, "top_above_the_products_eV": {"covered": {"rev-vdW-DF2": 1.44, "r²SCAN+rVV10": 1.6, "optB88-vdW": 1.5, "RPBE": 1.42, "range": "0.18 eV, 12% of their mean size (0.16 eV without RPBE)"}, "clean": {"rev-vdW-DF2": 1.38, "r²SCAN+rVV10": 1.55, "optB88-vdW": 1.27, "RPBE": 1.22}}, "reaction_energy_eV": {"covered": {"rev-vdW-DF2": -0.85, "r²SCAN+rVV10": -1.08, "optB88-vdW": -0.85, "RPBE": -0.72, "range": "0.36 eV, 41% of their mean size (0.23 eV without RPBE)", "signs": "agree"}, "clean": {"rev-vdW-DF2": -1.05, "r²SCAN+rVV10": -1.31, "optB88-vdW": -0.88, "RPBE": -0.82}}, "rise_of_the_top_from_the_clean_face_eV": {"rev-vdW-DF2": 0.27, "r²SCAN+rVV10": 0.31, "optB88-vdW": 0.3, "RPBE": 0.31, "range": "0.04 eV, 13% of their mean size (0.04 eV without RPBE)", "signs": "agree"}, "rates": {"about": "By transition-state theory, at kT/h over the highest in free energy of the top and the two sides, with no tunnelling, diffusion or count of equivalent paths. Where two fragments meet, a constant is per site, and is to be multiplied by both coverages. The adsorbate's atoms vibrate harmonically on a rigid slab, with imaginary modes and those under 50 cm⁻¹ raised to that, which understates the entropy of what is loosely bound. They leave out the layer's own vibrations and the entropy of its arrangements.", "°C": [200, 300, 400], "forward": {"rev-vdW-DF2_zero_point_change_to_the_top_eV": -0.1, "rev-vdW-DF2_prefactor_over_the_top_at_300_°C_per_s": "2.9e+11", "log10_rate_constant_per_s": {"rev-vdW-DF2": [6.3, 7.2, 7.9], "r²SCAN+rVV10": [6.9, 7.8, 8.3], "optB88-vdW": [5.5, 6.6, 7.3], "RPBE": [5.1, 6.2, 7.0], "range": [1.8, 1.6, 1.3], "range_without_RPBE": [1.4, 1.2, 1.0]}}, "backward": {"rev-vdW-DF2_zero_point_change_to_the_top_eV": -0.09, "rev-vdW-DF2_prefactor_over_the_top_at_300_°C_per_s": "4.6e+12", "log10_rate_constant_per_s": {"rev-vdW-DF2": [-1.8, 0.8, 2.6], "r²SCAN+rVV10": [-3.5, -0.7, 1.4], "optB88-vdW": [-2.5, 0.2, 2.1], "RPBE": [-1.6, 0.9, 2.7], "range": [1.9, 1.6, 1.3], "range_without_RPBE": [1.7, 1.5, 1.2]}}, "from_the_gas": {"about": "Of an ideal gas that is trapped at every collision, and then either leaves or takes this step, on 15 sites a nm².", "collisions_per_site_and_s_at_10_Pa": [9900.0, 9000.0, 8300.0], "log10_chance_per_collision": {"rev-vdW-DF2": [-6.0, -5.4, -4.9], "r²SCAN+rVV10": [-5.3, -4.8, -4.5], "optB88-vdW": [-6.1, -5.5, -5.0], "RPBE": [-11.7, -10.1, -8.9], "range": [6.4, 5.3, 4.4], "range_without_RPBE": [0.8, 0.7, 0.5]}}}, "in_rev-vdW-DF2": {"apart": {"SiH3Cl*": "no bond to the slab", "H*": "H to 1 Si", "SiH2Cl*": "Si to 1 Si"}, "along_the_path": {"before": {"eV_against_the_top_on_the_structures_mesh": -0.54, "parting_Si1–H3_Å": 1.49, "bonded": "no bond to the slab"}, "top": {"eV_against_the_top_on_the_structures_mesh": 0.0, "parting_Si1–H3_Å": 1.75, "bonded": "Si to 1 Si; H to 1 Si"}, "after": {"eV_against_the_top_on_the_structures_mesh": -1.37, "parting_Si1–H3_Å": 4.02, "bonded": "Si to 1 Si; H to 1 Si"}}, "at_the_top": {"bonds_to_the_slab_Å": {"Si1–Si(l)": [2.66], "H3–Si(l)": [1.73]}, "own_bonds_Å": {"Si1–H2": 1.5, "Si1–H3": 1.75, "Si1–H4": 1.49, "Si1–Cl5": 2.12}, "bader_charge_e": -0.28, "bader_charges_e": {"Si1": 2.2, "H2": -0.62, "H3": -0.49, "H4": -0.63, "Cl5": -0.74}, "work_function_eV": {"the_layer_alone": 5.13, "with_it": 5.32}, "wavenumbers_cm-1": "408i 28 56 97 146 213 330 447 709 727 785 843 1127 2095 2156", "structure_Å": "Si1 0.00 0.00 4.91; H2 0.23 1.46 5.13; H3 0.36 -1.30 3.79; H4 -1.24 -0.48 5.58; Cl5 1.62 -0.79 6.02; Si(l) -1.05 0.74 2.58; Si(l) 0.73 -2.38 2.50"}}, "notes": ["SiH3Cl* is taken as it lands from the gas, with no full bond from its Si to the slab. A form with one may be much lower, and may be the one in which it lands on another face.", "The two faces' tops are bound in unlike ways, so their difference includes a change of path.", "In RPBE the reactant lies above the free molecule at this structure, so barriers and rates from that state mean little there."], "run_times": ["a search for a fragment's layers with the learned potential PET-MAD (134 atoms): 4,875 s on 16 vCPUs (AMD EPYC).", "anneals by molecular dynamics, and relaxations with a learned potential, and not DFT (126 atoms): 145 s on one shared H100.", "relaxations with a learned potential, and not DFT (126 atoms): 2 s on one shared H100.", "rev-vdW-DF2 relaxation of a slab in our DFT code, 2 runs (126 atoms): 55 to 87 s each on 16 vCPUs (AMD EPYC).", "rev-vdW-DF2 single point on a slab in our DFT code, with a search for lower electronic states, 4 runs (126 to 131 atoms): 33 to 470 s each on 16 vCPUs (AMD EPYC).", "a search for a fragment's poses with the learned potential PET-MAD (131 atoms): 351 s on 16 vCPUs (AMD EPYC).", "a search for a step's saddles with the learned potential PET-MAD (131 atoms): 3,003 s on 16 vCPUs (AMD EPYC).", "rev-vdW-DF2 search for a saddle and its ends in our DFT code, with the learned potential PET-MAD choosing the steps (131 atoms): 1,002 s on 16 vCPUs (AMD EPYC).", "r²SCAN+rVV10 single point on a slab in our DFT code, with a search for lower electronic states, 2 runs (126 to 131 atoms): 204 to 220 s each on 16 vCPUs (AMD EPYC).", "optB88-vdW single point on a slab in our DFT code, with a search for lower electronic states, 2 runs (126 to 131 atoms): 64 to 102 s each on 16 vCPUs (AMD EPYC).", "RPBE single point on a slab in our DFT code, with a search for lower electronic states, 2 runs (126 to 131 atoms): 60 to 97 s each on 16 vCPUs (AMD EPYC).", "rev-vdW-DF2 force constants of an adsorbate by finite differences in our DFT code (131 atoms): 468 s on 16 vCPUs (AMD EPYC)."]}